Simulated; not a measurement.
{"formula": "Ag7Zn3Ga2", "space_group": "Fmmm", "property": "electric field gradients and quadrupole couplings", "method": {"name": "r²SCAN", "program": "dft", "known_error": "In our tests on 74 crystals, 83 quadrupole couplings of various elements lay typically 10% from the measured ones, and within 25% four times in five, though small ones can be far off."}, "notes": ["The gradients are for atoms at rest. Vzz is the tensor's principal value of largest size. A coupling is the size of eQVzz/h, for the isotope's tabulated quadrupole moment Q (Stone, IAEA, INDC(NDS)-0833, 2021). A site's number counts its element's sites in the structure's order."], "caution": "Some of these results are doubtful; see the notes after them.", "values": {"sites": {"Ag1": {"Vzz_1e21_V_per_m2": null}, "Ag2": {"Vzz_1e21_V_per_m2": 1.64, "asymmetry": 0.46}, "Ag3": {"Vzz_1e21_V_per_m2": 2.01, "asymmetry": 0.44}, "Zn1": {"Vzz_1e21_V_per_m2": null}, "Zn2": {"Vzz_1e21_V_per_m2": null}, "Ga": {"Vzz_1e21_V_per_m2": -0.67, "asymmetry": 0.47, "Vzz_axis": "along b", "isotope": "69Ga", "quadrupole_coupling_size_MHz": 2.78, "highest_NQR_line_MHz": 1.44}}}, "structure": {"cell": {"a": 5.723, "b": 7.935, "c": 17.184}, "sites": [["Ag", "4a", 0, 0, 0], ["Ag", "8f", 0.25, 0.25, 0.25], ["Ag", "16j", 0.25, 0.25, 0.0844], ["Zn", "4b", 0, 0, 0.5], ["Zn", "8i", 0, 0, 0.1657], ["Ga", "8i", 0, 0, 0.3337]], "relaxed_in": "r²SCAN", "starting_structure": "a calculated one from the Alexandria database"}, "ground_state": {"method": "r²SCAN", "program": "dft", "energy_above_hull_meV_per_atom": 50, "magnetic_order": "none"}, "notes_on_the_results": {"notes": ["In 10²¹ V/m², Vzz comes out as −2.03 (asymmetry 0.26) at Ag1, −0.59 (asymmetry 0.86) at Zn1 and +0.44 (asymmetry 0.08) at Zn2. That isn't given as a value, since it changes much with the k-points.", "At Ga, a coarser mesh of k-points changes the gradient by 13%.", "By Löwdin's projections, Ga's p orbital along the axis of Vzz holds 1.01 electrons, and the two across it 1.02 each on average. These counts move charge from anions to cations, so they compare only between sites with like neighbours, and to about 0.03 electron. In our tests an imbalance of under 0.2 electron followed the gradient poorly.", "At Ag2 and Ag3, a coarser mesh of k-points may change the gradient by up to a quarter, or by 0.04 × 10²¹ V/m² where it is small.", "Where the asymmetry is near 1, Vzz's sign and axis say little.", "The remaining notes are on the crystal's structure and ground state.", "The crystal's relaxation began in space group C2/m with 12 atoms in the primitive cell, and ended within 0.03 Å of the higher symmetry of space group Fmmm."]}, "run_times": {"this_property": ["r²SCAN single point with electric field gradients, 2 runs (12 atoms): 29 s (432 k-points) and 58 s (1,183 k-points) on 16 vCPUs (Intel Xeon).", "r²SCAN single point (12 atoms, 432 k-points): 41 s on 16 vCPUs (Intel Xeon).", "Together these used 34 vCPU-minutes."]}}